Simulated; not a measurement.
{"formula": "Cu2TiF8", "space_group": "C2/m", "property": "band gap and magnetic moments under pressure", "method": {"name": "r²SCAN, from cells of slightly less and more volume with the shape and atoms relaxed, at 0 K", "program": "dft", "known_error": "In our tests of r²SCAN on nine mostly stiff crystals without moments, the gap's dE/d ln V was on average 1.0 eV from the measured one and its dE/dP 7 meV per GPa, though a soft crystal's error per GPa can be many times that, and those tests say nothing of a magnet's slopes."}, "notes": ["The remaining notes are on the crystal's structure and ground state.", "r²SCAN can choose the wrong magnetic order, or give one to a crystal that really has none."], "caution": "The crystal's structure or ground state is in some doubt; see the notes after the results.", "structure": {"cell": {"a": 8.705, "b": 6.669, "c": 4.485, "beta": 92.47}, "sites": [["Cu", "4i", 0.3816, 0, 0.7402], ["Ti", "2a", 0, 0, 0], ["F", "4i", 0.165, 0, 0.7388], ["F", "4i", 0.406, 0, 0.2535], ["F", "8j", 0.1047, 0.1985, 0.221]], "relaxed_in": "r²SCAN", "starting_structure": "a calculated one from the Alexandria database"}, "values": {"gap_slope_with_pressure_meV_per_GPa": -26.2, "gap_slope_with_log_volume_eV": 1.55, "least_direct_gap_slope_with_log_volume_eV": 1.56, "log_moment_slope_with_log_volume": -0.02, "hydrostatic_bulk_modulus_GPa": 59.0}, "ground_state": {"method": "r²SCAN", "program": "dft", "energy_above_hull_meV_per_atom": 47, "band_gap_eV": 1.02, "magnetic_order": "antiferromagnetic"}, "notes_on_the_results": {"notes": ["With 2% less and more volume (steps of 0.02 in ln V), and the shape and atoms relaxed, in the same magnetic order, the pressure changes by +1.24 and −1.12 GPa, which is a bulk modulus of 59.0 GPa. Each 1% of volume changes a by 0.38%, b by 0.18% and c by 0.41%, and the angles too.", "The r²SCAN gap changes by −31 meV when squeezed and by +31 meV when stretched, so dE/d ln V is 1.55 eV and dE/dP is −26.2 meV per GPa.", "The least direct gap changes by −31 meV when squeezed and by +31 meV when stretched, so its dE/d ln V is 1.56 eV and its dE/dP is −26.4 meV per GPa.", "The integral of the spin density's size, which is 0.19 μB per atom, changes by +0.03% when squeezed and by −0.04% when stretched, so d ln m/d ln V is −0.02.", "The remaining notes are on the crystal's structure and ground state.", "Without a U, the gap in r²SCAN of a compound with moments on an open d shell can be several times too narrow."]}, "run_times": {"this_property": ["r²SCAN relaxation in a fixed cell, 11 runs (22 atoms, 168 k-points, spin-polarised): from 49 s (2 steps) to 3.1 min (3 steps) on 16 vCPUs, summing to 18 min.", "r²SCAN single point with band energies, 3 runs (22 atoms, 168 k-points, spin-polarised): from 42 s (bands at 60 k-points) to 51 s (bands at 72 k-points) on 16 vCPUs (AMD EPYC), summing to 2.3 min.", "Together these used 5.4 vCPU-hours."]}}